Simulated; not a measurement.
{"material": "amorphous InGaZnO₄", "defect": "Cd in place of Zn", "method": "These results are calculated by density functional theory, in the hybrid HSE06 unless a key names another functional. The film is modelled by 6 periodic cells, with no surface, which were chosen from 8 for a low energy and a wide gap. First the learned potential PET-MAD-S 1.6 quenched them from the melt at about 60 K/ps, with springs to keep hot anions from pairing. r²SCAN then aged each by keeping whichever of over 100 local disturbances lowered it, and r²SCAN+rVV10 relaxed it to zero stress. Plain r²SCAN then relaxed its atoms once more. Each site is a random Zn atom of a cell. The film only relaxes about the defect, and isn't melted or annealed with it, so an impurity that was there during growth may be bonded otherwise. Our plane-wave PAW DFT code relaxed each charge at fixed volume and spin, first in r²SCAN (500 eV) from distorted starts and from the neighbouring charges' structures, and then in HSE06 (450 eV) from the best of those, at the k-point (¼, ¼, ¼), with Γ too for the band edges. Spin–orbit coupling and zero-point motion are left out. Charged cells have Kumagai and Oba's correction, and vertical levels that of Gake et al., both in our own code, with the film's dielectric constants from perturbation theory in r²SCAN, at Γ in one to three of its cells.", "known_error": "In our tests, mostly on vacancies, H and main-group guests in oxides and nitrides, a site's thermodynamic level in HSE06 moved by 0.05 eV in VASP at the same structures (root mean square), by 0.2 in a cell four times as large, and by 0.2 with 60% more starts, which moved a mean of six sites by 0.1. Most hardly moved, and a few by 1 eV or more. Those starts moved HSE06's vertical levels by 0.4 eV, and formation energies in both HSE06 and r²SCAN by 0.2, apart from two sites in Si₃N₄. Where we compared them, HSE06's gaps of such cells lay from about 1.5 eV under measured ones (SiO₂ and AlN) to about 1 over (Nb₂O₅), so whether a level near an edge is in a real film's gap isn't settled.", "check_against_measurements": "In HSE06, eleven vertical levels in amorphous oxides were 0.9 eV from measured absorption, photoemission and detrapping energies (root mean square), which misses our bar of 0.6, though an absorption also has the attraction that these leave out. The error in a change was 1.2 eV, against 2.1 for predicting none. HSE06's thermodynamic levels in two silicate glasses failed against redox potentials in melts: under 80% of pairs were in order, and changes were worse than predicting none. A melt compensates each charge and these cells don't, and the errors follow the defect's charge, by about 1 eV for each unit.", "definitions": "A level is the Fermi level at which two relaxed charges are equal in energy, whatever barrier lies between them. A vertical level keeps the atoms of its first charge, and has no attraction between electron and hole. Each method's edges are its own highest filled and lowest empty levels of the same cell with nothing added. They can be tail states, and they and the film's own traps can lie on the miscoordinated atoms that a fast quench leaves. U is the level at which a charge gains an electron less that at which it loses one. It is given only at sites where every carrier is on or beside the defect, and the spin on the Cd changes in both steps with no bond between anions made or broken, so its mean needn't be the difference of the mean levels. A carrier counts as spread if under about half of it lies in a sphere of 15 atoms' volume. So small a cell can't hold a shallow, hydrogen-like state. A state with no unpaired electron is spin-restricted. Each method has its own state of each charge, which is the lowest that it found, except that one with a spread carrier has to be 0.7 eV lower to count, and one with a carrier trapped elsewhere 0.5 eV. Charges that weren't tried can be lower, as the film itself can trap further carriers. A bond is any contact within 0.45 Å of the covalent radii's sum that no third atom bridges at over 80°. Formation energies have the Fermi level at the method's own valence edge, and exchange atoms with hcp Cd and hcp Zn. They leave out what the glass itself gained, where undoing the defect shows a gain. If the Cd held all the change, its formal valence would be the charge plus 2. An atom's spin or share is that in its Voronoi cell.", "charges_tried": ["+1", "0", "−1"], "site": "2 of 6", "place_angstrom": [10.04, 3.86, 6.28], "bonds_of_the_Zn_that_was_there_in_r2scan": "O at 1.90, O at 1.93, O at 1.96, O at 2.04 Å", "the_host_cells_atoms_by_number_of_bonds_in_r2scan": {"Ga": {"4": 6, "5": 8, "6": 1}, "In": {"5": 10, "6": 5}, "O": {"3": 24, "4": 36}, "Zn": {"4": 9, "5": 6}}, "structure_before_relaxing_made_from_the_r2scan_host": {"lattice_angstrom": [[10.762, 0.066, 0.097], [0.063, 10.805, 0.177], [0.095, 0.18, 10.939]], "positions_angstrom": {"Ga1": [2.59, 1.94, 9.95], "Ga2": [9.46, 5.18, 1.3], "Ga3": [8.39, 5.13, 3.94], "Ga4": [1.26, 4.55, 8.1], "Ga5": [6.29, 9.72, 11.12], "Ga6": [4.01, 0.73, 1.12], "Ga7": [6.74, 2.55, 2.58], "Ga8": [10.68, 6.8, 5.81], "Ga9": [8.2, 8.57, 4.91], "Ga10": [0.87, 7.82, 10.65], "Ga11": [3.27, 10.95, 4.59], "Ga12": [10.82, 9.31, 8.26], "Ga13": [5.03, 8.96, 6.16], "Ga14": [10.84, 10.17, 5.41], "Ga15": [7.65, 3.0, 7.92], "In16": [9.28, 6.02, 9.02], "In17": [0.11, 2.49, 3.29], "In18": [4.53, 4.32, 8.61], "In19": [1.58, 4.73, 0.12], "In20": [3.79, 6.86, 1.08], "In21": [5.02, 1.25, 7.4], "In22": [2.47, 7.81, 7.76], "In23": [6.45, 4.66, 0.59], "In24": [7.12, 6.26, 6.6], "In25": [5.58, 7.35, 9.18], "In26": [9.94, 1.98, 0.24], "In27": [10.5, 1.49, 8.12], "In28": [7.66, 9.73, 8.04], "In29": [9.11, 10.71, 2.88], "In30": [1.54, -0.77, 1.87], "O31": [0.79, 1.58, 9.8], "O32": [6.65, 2.2, 6.33], "O33": [8.01, 4.81, 7.81], "O34": [10.56, 5.55, 7.14], "O35": [3.7, 5.92, 4.23], "O36": [1.93, 3.27, 3.97], "O37": [2.5, 5.78, 7.56], "O38": [8.74, 2.41, 9.47], "O39": [5.19, 3.3, 3.35], "O40": [0.21, 6.23, 1.0], "O41": [3.24, 0.99, 2.78], "O42": [0.17, 4.73, 9.59], "O43": [0.91, 6.65, 4.17], "O44": [9.47, 10.35, 9.03], "O45": [1.7, 10.01, 4.28], "O46": [2.45, 6.85, 10.43], "O47": [6.78, 5.02, 4.88], "O48": [5.78, 6.3, 1.88], "O49": [5.98, 2.78, 8.81], "O50": [10.55, 3.63, 1.44], "O51": [3.52, 1.16, 5.84], "O52": [9.92, 0.97, 4.46], "O53": [4.34, 8.73, 8.19], "O54": [4.11, 3.74, 6.53], "O55": [4.89, 8.53, 10.82], "O56": [5.25, 6.01, 7.52], "O57": [10.02, 9.07, 4.0], "O58": [6.51, 7.97, 5.59], "O59": [0.98, 3.03, 7.03], "O60": [4.65, 9.75, 4.46], "O61": [8.87, 6.41, 2.65], "O62": [7.66, 8.47, 0.38], "O63": [3.41, 2.37, 0.53], "O64": [7.3, 1.08, 3.52], "O65": [8.87, 6.82, 5.34], "O66": [8.54, 0.46, 0.73], "O67": [9.07, 2.29, 6.86], "O68": [7.85, 4.05, 2.41], "O69": [2.81, 10.54, 0.41], "O70": [7.53, 7.61, 8.38], "O71": [5.66, 10.69, 1.51], "O72": [9.84, 4.11, 4.41], "O73": [6.04, 10.35, 6.89], "O74": [6.3, 2.59, 0.79], "O75": [10.92, 0.94, 1.97], "O76": [0.5, 8.24, 6.59], "O77": [1.64, 9.1, 9.21], "O78": [10.29, 7.79, 9.43], "O79": [2.63, 3.78, 9.35], "O80": [3.59, 0.92, 8.82], "O81": [8.37, 5.52, 10.86], "O82": [0.57, 10.71, 7.01], "O83": [2.87, 4.91, 1.76], "O84": [3.44, 7.96, 5.93], "O85": [5.09, 5.59, 10.27], "O86": [6.61, 10.75, 9.64], "O87": [8.71, 9.92, 6.14], "O88": [10.83, 8.96, 1.07], "O89": [7.55, 9.1, 3.23], "O90": [2.63, 8.15, 2.28], "Zn91": [9.31, 9.74, 10.92], "Zn92": [3.38, 3.04, 2.48], "Zn93": [2.5, 2.79, 5.85], "Zn94": [7.36, 7.53, 2.01], "Zn95": [2.01, 5.19, 3.55], "Zn96": [7.1, 1.61, 10.35], "Zn97": [2.75, 7.88, 4.16], "Zn98": [6.07, 10.35, 3.41], "Zn99": [5.56, 3.35, 5.28], "Zn100": [5.35, 5.39, 3.52], "Zn101": [10.63, 7.55, 2.73], "Zn102": [8.13, 1.13, 5.47], "Zn103": [3.49, 9.87, 9.66], "Zn104": [3.84, 5.79, 6.11], "Cd105": [10.04, 3.86, 6.28]}}, "gap_in_hse06_ev": 2.61, "gap_in_r2scan_ev": 1.39, "levels": [{"charges": "+1/0", "above_valence_edge_in_hse06_ev": 0.15, "below_conduction_edge_in_hse06_ev": 2.47, "above_valence_edge_in_r2scan_ev": 0.08, "notes_on_hse06": ["Here the spin changes on the atoms beside the Cd, and hardly on the Cd itself."]}, {"charges": "0/−1", "above_valence_edge_in_hse06_ev": null, "below_conduction_edge_in_hse06_ev": null, "notes_on_hse06": ["Here there is no value, as a carrier is spread over the cell at charge −1."]}], "vertical_levels": [{"from_charge": "+1", "to_charge": "0", "above_valence_edge_in_hse06_ev": 1.72, "below_conduction_edge_in_hse06_ev": 0.89}], "states_in_hse06": [{"charge": "+1", "unpaired_electrons": 1, "carriers": "on or beside the defect", "lowest_of_the_charges_tried_at_fermi_levels": "below 0.15 eV", "formation_energy_in_r2scan_ev": 1.09, "correction_included_in_hse06_ev": 0.26, "bonds_of_the_added_Cd": "O at 2.07, O at 2.15, O at 2.22, O at 2.23, O at 2.40 Å", "atoms_with_most_spin": [{"atom": "O34", "spin": 0.49, "from_the_added_atom_angstrom": 2.2, "bonds": "Ga at 1.86, Ga at 2.12, Cd at 2.22, In at 2.47 Å"}, {"atom": "O37", "spin": 0.43, "from_the_added_atom_angstrom": 3.9, "bonds": "Ga at 1.87, Zn at 2.06, In at 2.08 Å"}], "other_minima": [{"uncorrected_energy_over_this_in_hse06_ev": -0.43, "unpaired_electrons": 1, "carriers": "some trapped elsewhere in the film"}], "unpaired_electrons_tried_in_either_method": [1], "starts": {"HSE06": 3, "r²SCAN": 17}, "largest_force_ev_per_angstrom": 0.035, "relaxed_positions_of_atoms_that_moved_over_0.15_angstrom": {"Ga8": [10.71, 6.93, 5.72], "O33": [8.19, 4.78, 7.71], "O34": [10.75, 5.72, 7.13], "O37": [2.2, 5.84, 7.36], "O67": [8.96, 2.07, 6.97], "O72": [9.86, 4.19, 4.21], "Cd105": [9.88, 3.88, 6.26]}}, {"charge": "0", "unpaired_electrons": 0, "lowest_of_the_charges_tried_at_fermi_levels": "above 0.15 eV", "formation_energy_in_r2scan_ev": 1.17, "bonds_of_the_added_Cd": "O at 2.08, O at 2.19, O at 2.23, O at 2.30, O at 2.35 Å", "unpaired_electrons_tried_in_either_method": [0], "starts": {"HSE06": 2, "r²SCAN": 9}, "largest_force_ev_per_angstrom": 0.022, "relaxed_positions_of_atoms_that_moved_over_0.15_angstrom": {"Ga2": [9.6, 5.31, 1.14], "Ga3": [8.18, 4.87, 3.61], "Ga5": [6.28, 9.56, 11.14], "Ga6": [4.17, 0.96, 1.06], "Ga7": [6.46, 2.39, 2.61], "Ga15": [7.5, 2.98, 8.11], "In23": [6.71, 4.14, 0.16], "In27": [10.73, 1.4, 8.02], "In30": [1.62, -0.66, 1.81], "O38": [8.17, 2.89, 10.06], "O39": [5.06, 3.29, 3.42], "O40": [0.33, 6.3, 1.06], "O45": [1.69, 10.14, 4.21], "O49": [5.78, 2.76, 8.78], "O61": [8.84, 6.26, 2.6], "O63": [3.05, 2.46, 0.6], "O65": [8.9, 6.92, 5.46], "O67": [8.91, 2.02, 7.36], "O68": [7.58, 3.8, 2.15], "O69": [2.91, 10.7, 0.36], "O71": [5.55, 10.47, 1.51], "O72": [9.58, 3.94, 4.26], "O74": [5.79, 2.21, 0.88], "O76": [0.6, 8.17, 6.71], "O85": [5.3, 5.39, 10.19], "Zn96": [7.07, 1.34, 10.58], "Zn98": [6.02, 10.16, 3.37], "Zn100": [5.25, 5.35, 3.39], "Zn102": [8.03, 1.07, 5.57], "Cd105": [9.67, 3.84, 6.34]}}, {"charge": "−1", "unpaired_electrons": 1, "carriers": "some spread over the cell", "bonds_of_the_added_Cd": "O at 2.08, O at 2.19, O at 2.23, O at 2.30, O at 2.36 Å", "atoms_with_most_spin": [{"atom": "In26", "spin": 0.03, "from_the_added_atom_angstrom": 5.1, "bonds": "O at 2.05, O at 2.11, O at 2.12, O at 2.22, O at 2.28 Å"}], "unpaired_electrons_tried_in_either_method": [1], "starts": {"HSE06": 2, "r²SCAN": 18}, "largest_force_ev_per_angstrom": 0.017, "relaxed_positions_of_atoms_that_moved_over_0.15_angstrom": {"Ga2": [9.61, 5.31, 1.14], "Ga3": [8.19, 4.88, 3.61], "Ga6": [4.17, 0.96, 1.07], "Ga7": [6.47, 2.39, 2.62], "Ga15": [7.49, 2.99, 8.12], "In18": [4.39, 4.35, 8.53], "In19": [1.7, 4.64, 0.11], "In23": [6.7, 4.17, 0.18], "In27": [10.73, 1.4, 8.02], "In30": [1.62, -0.66, 1.8], "O38": [8.15, 2.91, 10.05], "O39": [5.06, 3.3, 3.42], "O40": [0.34, 6.3, 1.06], "O49": [5.76, 2.76, 8.77], "O63": [3.05, 2.47, 0.6], "O65": [8.9, 6.93, 5.45], "O67": [8.9, 2.01, 7.37], "O68": [7.59, 3.79, 2.16], "O69": [2.91, 10.71, 0.36], "O71": [5.54, 10.46, 1.52], "O72": [9.59, 3.96, 4.26], "O74": [5.79, 2.21, 0.89], "O76": [0.61, 8.17, 6.71], "O80": [3.46, 0.92, 8.73], "O81": [8.39, 5.68, 10.84], "O85": [5.28, 5.4, 10.18], "Zn96": [7.06, 1.35, 10.58], "Zn98": [6.03, 10.16, 3.37], "Zn100": [5.25, 5.35, 3.38], "Zn102": [8.03, 1.07, 5.57], "Cd105": [9.66, 3.83, 6.33]}}]}